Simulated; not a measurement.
{"material": "amorphous Si₁₅As₁₄Te₇₁", "family": "chalcogenide glasses", "design": {"Ge": 0, "As": 14, "Sb": 0, "Si": 15, "Ga": 0, "chalcogens": {"Te": 100}}, "nominal_atomic_percent": {"Si": 15, "As": 14, "Te": 71.0}, "method": "A learned potential (a NEP fitted to r²SCAN-D3) cooled 16 melts of about 400 atoms from 1400 K at 0.5 K/ps in LAMMPS. The melts were cooled under 0.1 GPa, which was then released. The densities and neighbours are the potential's, at 300 K, over the 16 that stayed amorphous. The mean coordination counts an atom's neighbours, which lie within 1.18 times the sum of the covalent radii. The neighbours are counted in the same way. The rest are means over small cells, which the potential quenched faster. r²SCAN-D3 in the DFT code relaxed the atoms without spin, in a cell whose volume the potential had set, and HSE06 was run on the result. A gap lies between a cell's highest filled and lowest empty levels at Γ. The gap without tail states leaves about four orbitals per hundred atoms out of each band. The formation energy is from the elements' crystals, with no correction. The quench is many orders of magnitude faster than any real melt's, and the glass has no hydrogen or pores, so a deposited film may be denser or lighter. This composition may crystallise or unmix when it is really melted. In tests r²SCAN-D3 lowered the potential's resting cells by 20 to 75 meV/atom, so the potential's structures are approximate.", "check_against_measurements": {"summary": "This method's density was compared with 44 bulk chalcogenide glasses. It was 5% low on average and 12% low at worst, and a change between any two was off by 4.4% (root mean square). Between like glasses of one series it did no better than keeping the volume of an atom constant. The error follows the composition, for a reason that is unchecked. Ge–As–Se glasses with at most 25% Ge and at least 60% Se were 6 to 10% too light and GeS₂ 12%, while selenides with 33 to 40% Ge were within 2%, glasses with Ga within about 3%, and tellurides 0 to 5% too light. The number density is the same quantity over the known mean mass, so it has the same errors. No deposited film was compared, and nor was any gap, formation energy or coordination number.", "properties": {"density": {"bar": "met", "least_change_taken_as_resolved": "13%"}, "number density": {"bar": "met", "least_change_taken_as_resolved": "13%"}}}, "density_g_per_cm3": {"mean": 4.998, "standard_error": 0.008}, "atoms_per_nm3": {"mean": 28.587, "standard_error": 0.044}, "mean_coordination": {"mean": 2.566, "standard_error": 0.006}, "formation_energy_ev_per_atom": {"mean": 0.062, "standard_error": 0.004}, "r2scan_gap_ev": {"mean": 0.592, "standard_error": 0.097}, "r2scan_gap_without_tail_states_ev": {"mean": 1.132, "standard_error": 0.022}, "hse06_gap_ev": {"mean": 0.858, "standard_error": 0.147}, "hse06_gap_without_tail_states_ev": {"mean": 1.51, "standard_error": 0.027}, "each_glass_density_g_per_cm3": [4.983, 4.984, 4.987, 5.063, 4.991, 5.016, 4.978, 5.012, 4.965, 4.986, 5.031, 4.959, 5.016, 4.963, 5.054, 4.986], "neighbours": {"As": {"As": {"number": 0.487, "distance_angstrom": 2.509}, "Si": {"number": 0.636, "distance_angstrom": 2.407}, "Te": {"number": 1.905, "distance_angstrom": 2.668}}, "Si": {"As": {"number": 0.594, "distance_angstrom": 2.407}, "Si": {"number": 0.121, "distance_angstrom": 2.34}, "Te": {"number": 3.285, "distance_angstrom": 2.541}}, "Te": {"As": {"number": 0.376, "distance_angstrom": 2.668}, "Si": {"number": 0.694, "distance_angstrom": 2.541}, "Te": {"number": 1.103, "distance_angstrom": 2.884}}}, "small_cells": {"asked": 6, "relaxed": 6, "with_hse06": 6, "whose_relaxation_ended_early": 0, "with_crystalline_order": 0}, "run_times": ["a learned potential's quench at 0.5 K/ps in LAMMPS, 4 melts to a run, 4 runs (400 atoms): 4,627 to 6,967 s each on 4 vCPUs (AMD EPYC).", "a learned potential's quench of 6 small cells in LAMMPS (82 atoms): 184 s on 4 vCPUs (AMD EPYC).", "r²SCAN-D3 relaxation, 6 runs (77 to 82 atoms): 227 to 1,144 s each on 16 vCPUs (Intel Xeon).", "r²SCAN-D3 single point, 6 runs (77 to 82 atoms): 11 to 27 s each on 16 vCPUs (AMD EPYC, Intel Xeon).", "HSE06 single point, 6 runs (77 to 82 atoms): 33 to 98 s each on 16 vCPUs (Intel Xeon)."]}